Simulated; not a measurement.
{"formula": "AuScSnS3", "space_group": "Cmcm", "property": "band gap", "method": {"name": "HSE06, without phonons or spin–orbit coupling, but for the values that name the coupling", "program": "dft", "known_error": "In our tests on 150 semiconductors to which it gave 1 to 4 eV, HSE06 missed the measured gap by 0.3 eV on average, and was up to about 1 eV too narrow in ionic ones."}, "notes": ["HSE06's band edges were sought on its k-mesh, at points where the ground state's bands lie at or near their edges, and where its own levels pointed to a narrower gap. So a place that symmetry doesn't fix is usually taken from those bands, and is only rough.", "The change that spin–orbit coupling makes to the gap is from HSE06 made self-consistent with it.", "In our tests on 16 gaps under 4 eV, HSE06 with the coupling was 0.2 eV narrower than measured on average, and it can be 1 eV narrower in an ionic crystal.", "Coordinates of k are in the reciprocal axes of the conventional cell."], "structure": {"cell": {"a": 3.824, "b": 14.033, "c": 10.025}, "sites": [["Au", "4c", 0, 0.3421, 0.25], ["Sc", "4a", 0, 0, 0], ["Sn", "4c", 0, 0.6839, 0.25], ["S", "4c", 0, 0.0511, 0.25], ["S", "8f", 0, 0.3751, 0.0216]], "relaxed_in": "r²SCAN", "starting_structure": "a calculated one from the Open Quantum Materials Database"}, "values": {"band_gap_eV": 1.03, "gap_type": "indirect", "valence_top_at": "Γ", "conduction_bottom_at": "zone-boundary point k = (0.5, 0.5, 0.5)", "least_direct_gap_eV": 1.74, "least_direct_gap_at": "near k = (0.33, 1, 0.45)", "band_gap_with_spin_orbit_eV": 0.98, "least_direct_gap_with_spin_orbit_eV": 1.61}, "ground_state": {"method": "r²SCAN", "program": "dft", "energy_above_hull_meV_per_atom": 39, "band_gap_eV": 0.67, "band_gap_with_spin_orbit_eV": 0.62, "magnetic_order": "none"}, "notes_on_the_results": {"notes": ["The remaining notes are on the crystal's structure and ground state.", "The crystal's relaxation began in space group Pnma with 24 atoms in the primitive cell, and ended within 0.03 Å of the higher symmetry of space group Cmcm."]}, "run_times": {"this_property": ["HSE06 single point with band energies, 2 runs (12 atoms): 7 s (20 k-points, bands at 2 k-points) and 19 s (81 k-points, bands at 8 k-points) on 16 vCPUs (AMD EPYC).", "HSE06+SOC single point with band energies (12 atoms, 20 k-points, bands at 2 k-points): 68 s on 16 vCPUs (AMD EPYC).", "Together these used 25 vCPU-minutes."]}}